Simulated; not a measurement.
{"formula": "Ba3BiRh2O9", "space_group": "P-3m1", "property": "relaxed structure and formation energy", "method": {"name": "r²SCAN", "program": "dft", "known_error": "On oxides and halides in our tests, it missed measured formation enthalpies by 0.07 eV per atom and volumes by 1% on average. Its competing phases and elements may have used any of our builds. Put on one zero, their energies agreed within 0.13 meV per atom in nine of ten, but about one magnetic run in fifty ended in another state."}, "notes": ["A learned potential took the relaxation's first steps, and DFT finished it. No distortion of lower symmetry was looked for, except any that an order of spins or orbitals brings, so the crystal may be unstable against one.", "The values with spin–orbit coupling rest on a further run, with no atom moved and the spins started along c. All the others leave it out. In our tests on four compounds of Pb, formation energies lay 0.12 eV per atom below measured enthalpies on average without the coupling, and 0.03 below with it.", "The hull is built from a list of measured and predicted phases of these elements, in the same method. Most of those were relaxed by a learned potential and then loosely by DFT, which in a few left the potential's cell as it was.", "In our tests the cohesive energies of 22 transition metals missed by 0.4 eV per atom on average, and a compound carries its elements' errors in proportion.", "Without spin–orbit coupling, which lowers free atoms of Tl, Pb, Bi and Po, the cohesive energy is too high.", "A label such as Ba1 counts that element's sites, in the structure's order.", "The formation energy is relative to bcc Ba, rhombohedral Bi, fcc Rh and O₂ molecules.", "Our list of phases has no other structure of this formula, so none was compared.", "Without a U, r²SCAN can turn an insulating oxide or halide with moments into a metal.", "The magnetic orders were compared without spin–orbit coupling, which is strong on Rh, and can change which is lowest.", "r²SCAN can give a metal moments that are too large, or that the real one lacks, and can choose the wrong order."], "caution": "Some of these results are doubtful; see the notes after them.", "values": {"formation_energy_eV_per_atom": -1.86, "energy_above_hull_meV_per_atom": 48, "cohesive_energy_eV_per_atom": 4.85, "band_gap_eV": 0.0, "states_at_fermi_level_per_eV_per_atom": 0.23, "unenhanced_sommerfeld_coefficient_mJ_per_K2_per_mol_of_atoms": 0.55, "density_g_per_cm3": 7.54, "volume_Å3_per_atom": 14.26, "magnetic_order": "ferromagnetic", "kind_of_order_is_decided_in_this_method": true, "net_moment_μB_per_formula_unit": 3.0, "formation_energy_with_spin_orbit_eV_per_atom": -1.828, "band_gap_with_spin_orbit_eV": 0.0, "states_at_fermi_level_with_spin_orbit_per_eV_per_atom": 0.24, "dimensions_of_bonding": 3, "is_polar": false, "nearest_neighbours_Å": {"Rh–O": 1.97, "Bi–O": 2.24, "Ba–O": 2.89}, "neighbours": {"Ba1": "12 O (6 at 2.91 and 6 at 2.93 Å) [BaO₁₂ cuboctahedron]", "Ba2": "12 O (3 at 2.89, 6 at 2.93 and 3 at 3.02 Å) [BaO₁₂ cuboctahedron]", "Bi": "6 O at 2.24 Å [BiO₆ octahedron]", "Rh": "6 O (3 at 1.97 and 3 at 2.02 Å) [RhO₆ octahedron]", "O1": "2 Rh at 2.02 Å (180° apart) and 4 Ba (2 at 2.89 and 2 at 2.93 Å)", "O2": "1 Rh at 1.97 Å, 1 Bi at 2.24 Å (Rh–O–Bi 180°) and 4 Ba (1 at 2.91, 2 at 2.93 and 1 at 3.02 Å)"}, "shortest_distances_of_other_pairs_Å": {"Ba–Rh": 3.45, "Ba–Bi": 3.6}, "lowest_mixture_of_other_formulas": [{"formula": "BaRhO3", "space_group": "Pnma", "share_of_atoms": 0.667, "formation_energy_eV_per_atom": -1.864, "structure_is_from": "our own calculations"}, {"formula": "BaBiO3", "space_group": "C2/m", "share_of_atoms": 0.333, "formation_energy_eV_per_atom": -1.995, "structure_is_from": "the Materials Project"}], "energy_above_that_mixture_meV_per_atom": 48}, "structure": {"cell": {"a": 5.854, "c": 7.206}, "sites": [["Ba", "1a", 0, 0, 0], ["Ba", "2d", "1/3", "2/3", 0.3252], ["Bi", "1b", 0, 0, 0.5], ["Rh", "2d", "1/3", "2/3", 0.8467], ["O", "3e", 0.5, 0, 0], ["O", "6i", 0.1779, 0.8221, 0.6835]], "relaxed_in": "r²SCAN", "before_relaxation": {"source": "a calculated one from the Alexandria database", "space_group": "P-3m1", "cell": {"a": 5.935, "c": 7.311}, "sites": [["Ba", "1a", 0, 0, 0], ["Ba", "2d", "1/3", "2/3", 0.324], ["Bi", "1b", 0, 0, 0.5], ["Rh", "2d", "1/3", "2/3", 0.8456], ["O", "3e", 0.5, 0, 0], ["O", "6i", 0.1773, 0.8227, 0.6831]]}}, "notes_on_the_results": {"notes": ["The states at the Fermi level are averaged over about 0.1 eV. Its bands overlap so little that this average may be what gives it most of them, so they and the Sommerfeld coefficient are only rough.", "Through its 12 O, Ba1 shares faces with 6 Ba, 2 Bi and 6 Rh, and corners with 12 Ba. Through its 12 O, Ba2 shares faces with 6 Ba, 3 Bi and 5 Rh, and corners with 12 Ba. Through its 6 O, Bi shares faces with 8 Ba, and corners with 6 Rh. Through its 6 O, Rh shares faces with 8 Ba, and corners with 3 Bi and 3 Rh (Rh–O–Rh 180°).", "The Rh ions lie on a symmetry axis and, by a rough count from the net moment, may have their d level partly filled, and no run started from a Jahn–Teller distortion that alternates from ion to ion. So r²SCAN could have missed a gap that needs such a distortion, or an order of the orbitals or charges.", "It has no gap, as the valence and conduction bands overlap, by at least 0.11 eV.", "With spin–orbit coupling it has no gap, as the valence and conduction bands, of both spins together, overlap by at least 0.12 eV. Without it there is none, as they overlap by at least 0.11 eV. The two overlaps come from different k-points, so a change in them needn't all be the coupling's."]}, "run_times": {"relaxation_and_ground_state": ["The learned potential PET-MAD, first guess at the structure, which DFT may not use (15 atoms): 15 s on 4 vCPUs (AMD EPYC).", "r²SCAN single point, 3 runs (15 atoms): from 14 s (144 k-points, light settings) to 19 s (144 k-points, spin-polarised, light settings) on 4 vCPUs (AMD EPYC), summing to 48 s.", "r²SCAN single point, 13 runs (spin-polarised): from 11 s (15 atoms, 384 k-points, light settings) to 91 s (60 atoms, 144 k-points) on 16 vCPUs (AMD EPYC), summing to 6.5 min.", "r²SCAN relaxation, 3 runs (spin-polarised): from 19 s (15 atoms, 243 k-points, 6 steps) to 2.5 min (60 atoms, 54 k-points, 6 steps) on 16 vCPUs (AMD EPYC), summing to 3.3 min.", "r²SCAN single point (15 atoms, 144 k-points, spin-polarised, light settings): 4.6 min on 4 vCPUs (AMD EPYC).", "r²SCAN single point with band energies, 5 runs (15 atoms, 576 k-points, spin-polarised): from 18 s (bands at 23 k-points) to 49 s (bands at 396 k-points) on 16 vCPUs (AMD EPYC), summing to 2.4 min.", "r²SCAN single point with density of states (15 atoms, 100 k-points, 800-point k-mesh for the density of states, spin-polarised): 19 s on 16 vCPUs (AMD EPYC).", "r²SCAN+SOC single point with density of states (15 atoms, 100 k-points, 800-point k-mesh for the density of states): 38 s on 16 vCPUs (AMD EPYC).", "r²SCAN+SOC single point with band energies (15 atoms, 100 k-points, bands at 17 k-points): 20 s on 16 vCPUs (AMD EPYC).", "Together these used 4.0 vCPU-hours."]}}